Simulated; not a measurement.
{"formula": "SrAl2Sb2O7", "space_group": "R32", "property": "point defect", "of": {"defect": "O vacancy", "site": ["O", "18f", -0.0002, 0.613, 0.0672]}, "method": {"name": "HSE06 supercell at one k-point, with the atoms held where r²SCAN left them after a search in PBEsol, and corrected for its size", "program": "VASP 6.6.1, with our DFT code for the band gap and the permittivities, and pydefect 0.10.1 for the correction", "known_error": "Seven anion vacancies' levels were 0.5 eV from measured ones on average."}, "notes": ["VASP then ran HSE06 on three of the defect's structures and on the perfect cell, with the atoms held. Those are the states that were stable in r²SCAN or might become so, and the hybrid hasn't tested any other charge. The valence-band top is the perfect cell's highest level, moved by r²SCAN's step from its k-point to the true top, and the gap of 4.4 eV is HSE06's by our DFT code. These values leave out spin–orbit coupling, which hardly changes the ground state's gap.", "The remaining notes are on the crystal's structure and ground state.", "The gap in r²SCAN is typically 20 to 30% too narrow, by our tests."], "caution": "Some of these results are doubtful; see the notes after them.", "structure": {"cell": {"a": 5.36, "c": 23.355}, "sites": [["Sr", "3a", 0, 0, 0], ["Al", "6c", 0, 0, 0.4263], ["Sb", "6c", 0, 0, 0.2214], ["O", "3b", 0, 0, 0.5], ["O", "18f", -0.0002, 0.613, 0.0672]], "relaxed_in": "r²SCAN", "starting_structure": "a calculated one, made by putting other elements into a structure from the Materials Project or the Crystallography Open Database and relaxing it with the learned potential PET-OMat"}, "values": {"host_band_gap_eV": 4.38, "stable_charges": [2, 1, 0], "further_charges_may_be_stable": true, "transition_levels": [{"charges": "+2/+1", "above_valence_band_eV": 1.75, "below_conduction_band_eV": 2.63}, {"charges": "+1/0", "above_valence_band_eV": 1.79, "below_conduction_band_eV": 2.58}]}, "ground_state": {"method": "r²SCAN", "program": "our DFT code", "energy_above_hull_meV_per_atom": 25, "magnetic_order": "none"}, "notes_on_the_results": {"notes": ["Charges from +2 to 0 were calculated, in a supercell of 48 atoms whose images lie 9.9 Å apart. There, at one mean-value k-point, away from Γ, VASP relaxed eight defect structures with PBEsol, and then, with r²SCAN, the best at each charge that the defect held. A relaxation stops, often at its first step in the second functional, once it is predicted to gain under 4 meV more in the first or 8 meV in the second, and that gain is counted. One that runs out of steps may have up to 50 meV left. The size correction (after Kumagai and Oba) uses a static permittivity of 6.0 to 8.8 by axis. Of two sites it is on the one that is lowest at a charge of +2, by 0.62 eV in PBEsol. Its other charges were started only there, and on another site its levels may differ.", "As the Fermi level rises through the gap, the defect's charge goes from +2 to +1, then 0. (+2/+1) lies 1.75 eV above the valence-band top and 2.63 eV below the conduction-band bottom. (+1/0) lies 1.79 eV above the valence-band top and 2.58 eV below the conduction-band bottom. No negative state was found to be stable in the gap.", "Counting from the valence-band top, the study from r²SCAN's energies, in the same gap, has (+2/+1) at 1.56 eV; (+1/0) at 1.76 eV.", "At a charge of +2, its nearest Al (at first 1.77 Å away) moves about 0.45 Å outwards, and its nearest Sb (at first 1.96 Å away) moves about 0.55 Å outwards. At a charge of +1, with one unpaired electron and 54% of the atoms' spin on one Sb, its nearest Al (at first 1.77 Å away) moves about 0.15 Å outwards, and its nearest Sb (at first 1.96 Å away) moves about 0.1 Å inwards. At a charge of 0, its nearest Al (at first 1.77 Å away) moves about 0.05 Å inwards, and its nearest Sb (at first 1.96 Å away) moves about 0.1 Å inwards.", "No run was made at a negative charge, since the search stops where PBEsol shows no level of the defect's own for more electrons, so such a state isn't ruled out.", "The charge +1 is stable by only 0.02 eV, which is within this method's error, so it may not be stable at all. HSE06 often makes so wide a gap too narrow, by a few tenths of an eV or, in the widest, by over 2 eV, so levels may lie further from one edge or both than is given, and one just inside the true gap may be missed."]}, "run_times": {"this_property": ["Our DFT code, r²SCAN single point (12 atoms, 49 k-points): 4 s on 4 vCPUs (AMD EPYC).", "Our DFT code, HSE06 single point (12 atoms, 36 k-points): 21 s on 16 vCPUs (AMD EPYC).", "Our DFT code, r²SCAN single point with band energies (12 atoms, 108 k-points, bands at 4 k-points): 11 s on 4 vCPUs (AMD EPYC).", "Our DFT code, r²SCAN DFPT Γ-point phonons, permittivity and Born charges with their ground state (12 atoms, 49 k-points, further k-points of its own for the field's response): 29 s on 16 vCPUs (AMD EPYC).", "pydefect, finite-size charge corrections, 9 runs: 2 to 3 s each on 4 vCPUs, summing to 20 s.", "Its runs, timed or not, include those on the perfect crystal, and the semilocal search for the defect's structures."]}}